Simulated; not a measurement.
{"material": "amorphous Ga₀.₅Si₀.₅O₁.₀₇N₀.₄₆ on InSb", "family": "amorphous insulators on silicon, germanium and other cubic channels", "design": {"channel": "InSb", "host": "Si", "guest": "Ga", "share": 0.5, "nitrogen": 0.3}, "what": "one periodic stack of amorphous Ga₀.₅Si₀.₅O₁.₀₇N₀.₄₆ and InSb(001), with two interfaces", "formula": "Ga43In48N43O98Sb40Si43", "method": "A stack is periodic, with two abrupt interfaces on InSb(001), and has no native oxide, interlayer, hydrogen or fixed charge. Both of the channel's faces end in In. The insulator has just enough extra anions to take the electrons of the faces' cut bonds. The insulator was melted and quenched between the faces by the learned potential PET-MAD, with every mass set to 25 u, under restraints that keep the channel whole, its back bonds free of anions, the anions apart and the film unpolarised. Then r²SCAN relaxed it for up to about eight steps at one k-point, with the channel's inner planes held, and lined up the two sides by the potentials at their atoms. The insulator's edges are medians over 6 cells of the glass alone, which PET-MAD quenched and r²SCAN relaxed. They are from PBE0 with 1/ε∞ of exact exchange, in one snapshot of PET-MAD's zero-point and 300 K vibrations. The channel's edges are HSE06's at r²SCAN's lattice, with the valence edge raised as spin–orbit coupling raises r²SCAN's. The code is our DFT code, but for the channel's lattice and spin–orbit shift and the glass's ε∞, which are VASP's.", "check_against_measurements": {"summary": "This method failed its check, against internal photoemission from one group on 12 channels and photoemission from seven groups on silicon. Between channels, a change in the insulator's conduction edge over the channel's valence edge was 0.68 eV off (root mean square), where 0.5 was allowed and predicting no change gives 0.70. A change of insulator was 0.69 eV off for electrons, against 0.64, and 0.87 for holes, against 0.92. Without silica, both were about twice as far off as predicting no change. Against internal photoemission, the conduction edges of insulators other than silica lay 0.5 eV too low on silicon, on average, and 0.5 eV too high on germanium. Barriers for holes were 0.7 eV too high on average, and Al₂O₃'s and HfO₂'s on silicon 0.9 to 2.3 eV too high. Nine of the alloy channels weren't compared, SiGe among them. The channel's gap, which the barrier for electrons subtracts, is unchecked, as are the density, the permittivity and the bonds.", "properties": {}}, "caveats": ["The potential feels no long-range field, and it sets where the ions near the interface end up, and so the interface's dipole. Melting eight pairs again in r²SCAN moved their mean barriers by up to 0.7 eV, and the standard errors leave that out.", "A stack has a gap if r²SCAN gives it over 0.3 eV at its one k-point. The others are averaged in, and the mean is unsound if they are the majority.", "By our own rule, a cell is partly crystallised if its cations' strongest Bragg peak is over half a perfect crystal's. Glassy ones have 0.15 to 0.4 of it, and some lie between.", "The hybrid's gaps of these glasses can miss those of real films by about 2 eV either way. Silica's is 9.9 eV against a measured 8.9 (Afanas'ev and Stesmans, 2000)."], "caution": "Some of these results are doubtful; see the notes after them.", "this_stack": {"electron_barrier_ev": 2.463, "hole_barrier_ev": 2.812, "r2scan_gap_at_one_k_point_ev": 0.438}, "mean_of_all_stacks": {"electron_barrier_ev": 2.907, "hole_barrier_ev": 2.369, "percent_with_a_gap": 80.0}, "partly_crystallised": false, "strongest_bragg_peak_of_the_cations": 0.122, "mean_atom_of_the_channel_faces": {"bonds_to_insulator_anions": 2.438, "bonds_to_insulator_cations": 0.438, "bonds_along_the_face": 0.0, "share_with_under_four_bonds": 0.125}, "largest_force_left_ev_angstrom": 0.469, "quench_ps": 14.1, "structure_from_learned_potential": {"lattice_angstrom": [[13.113, 0.0, 0.0], [0.0, 13.113, 0.0], [0.0, 0.0, 36.023]], "sites_fractional": [["In", 0.9665, 0.92, 0.4552], ["In", 0.2493, 0.292, 0.4472], ["In", 0.0444, 0.5299, 0.4577], ["In", 0.2797, 0.7209, 0.4473], ["In", 0.4678, 0.9716, 0.4593], ["In", 0.7481, 0.2312, 0.4476], ["In", 0.5035, 0.5071, 0.4708], ["In", 0.7101, 0.7457, 0.4547], ["Sb", 0.1171, 0.3945, 0.4006], ["Sb", 0.3761, 0.1331, 0.413], ["Sb", 0.1301, 0.8517, 0.4103], ["Sb", 0.4053, 0.6076, 0.4], ["Sb", 0.6219, 0.3842, 0.4166], ["Sb", 0.8994, 0.1189, 0.4096], ["Sb", 0.6211, 0.8913, 0.4083], ["Sb", 0.8741, 0.6294, 0.4162], ["In", 0.9982, 0.2512, 0.3619], ["In", 0.2495, 0.0031, 0.3669], ["In", 0.9939, 0.7413, 0.3639], ["In", 0.2577, 0.509, 0.3607], ["In", 0.5045, 0.2533, 0.3661], ["In", 0.7605, 0.0115, 0.3646], ["In", 0.5062, 0.7587, 0.3625], ["In", 0.7534, 0.5016, 0.3672], ["Sb", 0.125, 0.125, 0.3185], ["Sb", 0.375, 0.375, 0.3185], ["Sb", 0.125, 0.625, 0.3185], ["Sb", 0.375, 0.875, 0.3185], ["Sb", 0.625, 0.125, 0.3185], ["Sb", 0.875, 0.375, 0.3185], ["Sb", 0.625, 0.625, 0.3185], ["Sb", 0.875, 0.875, 0.3185], ["In", 0.0, 0.0, 0.273], ["In", 0.25, 0.25, 0.273], ["In", 0.0, 0.5, 0.273], ["In", 0.25, 0.75, 0.273], ["In", 0.5, 0.0, 0.273], ["In", 0.75, 0.25, 0.273], ["In", 0.5, 0.5, 0.273], ["In", 0.75, 0.75, 0.273], ["Sb", 0.125, 0.375, 0.2275], ["Sb", 0.375, 0.125, 0.2275], ["Sb", 0.125, 0.875, 0.2275], ["Sb", 0.375, 0.625, 0.2275], ["Sb", 0.625, 0.375, 0.2275], ["Sb", 0.875, 0.125, 0.2275], ["Sb", 0.625, 0.875, 0.2275], ["Sb", 0.875, 0.625, 0.2275], ["In", 0.0, 0.25, 0.182], ["In", 0.25, 0.0, 0.182], ["In", 0.0, 0.75, 0.182], ["In", 0.25, 0.5, 0.182], ["In", 0.5, 0.25, 0.182], ["In", 0.75, 0.0, 0.182], ["In", 0.5, 0.75, 0.182], ["In", 0.75, 0.5, 0.182], ["Sb", 0.125, 0.125, 0.1365], ["Sb", 0.375, 0.375, 0.1365], ["Sb", 0.125, 0.625, 0.1365], ["Sb", 0.375, 0.875, 0.1365], ["Sb", 0.625, 0.125, 0.1365], ["Sb", 0.875, 0.375, 0.1365], ["Sb", 0.625, 0.625, 0.1365], ["Sb", 0.875, 0.875, 0.1365], ["In", 0.005, 0.9919, 0.0915], ["In", 0.2557, 0.2472, 0.0911], ["In", 0.9995, 0.4981, 0.0909], ["In", 0.243, 0.7562, 0.0926], ["In", 0.4945, 0.0073, 0.0903], ["In", 0.7465, 0.2519, 0.0897], ["In", 0.4995, 0.4952, 0.0911], ["In", 0.7628, 0.7432, 0.0893], ["Sb", 0.1012, 0.3404, 0.0512], ["Sb", 0.3905, 0.1442, 0.0398], ["Sb", 0.1197, 0.867, 0.044], ["Sb", 0.354, 0.6148, 0.0509], ["Sb", 0.6048, 0.3585, 0.0441], ["Sb", 0.8722, 0.1134, 0.0483], ["Sb", 0.625, 0.8787, 0.0489], ["Sb", 0.8985, 0.6311, 0.0418], ["In", 0.0028, 0.1931, 0.9936], ["In", 0.2519, 0.0112, 0.0078], ["In", 0.9981, 0.7865, 0.9794], ["In", 0.2236, 0.472, 0.0131], ["In", 0.5042, 0.2535, 0.9765], ["In", 0.7254, 0.0203, 0.0013], ["In", 0.5202, 0.712, 0.0193], ["In", 0.729, 0.5161, 0.0195], ["Ga", 0.4903, 0.2536, 0.7542], ["N", 0.4164, 0.8749, 0.7039], ["O", 0.6878, 0.0334, 0.8176], ["O", 0.7355, 0.3665, 0.964], ["O", 0.1504, 0.4982, 0.962], ["N", 0.6261, 0.6161, 0.9951], ["O", 0.1754, 0.3658, 0.4908], ["O", 0.9193, 0.3736, 0.599], ["Ga", 0.0265, 0.2842, 0.5946], ["O", 0.3487, 0.4409, 0.4657], ["O", 0.0602, 0.0439, 0.8293], ["Si", 0.606, 0.7172, 0.6547], ["O", 0.2377, 0.3235, 0.9256], ["N", 0.5171, 0.4743, 0.5304], ["O", 0.6317, 0.6864, 0.8757], ["Ga", 0.4267, 0.3371, 0.63], ["Si", 0.613, 0.3502, 0.691], ["O", 0.1909, 0.5905, 0.8671], ["Si", 0.1905, 0.9054, 0.7528], ["Si", 0.3544, 0.0154, 0.785], ["N", 0.125, 0.3471, 0.5622], ["O", 0.6804, 0.5654, 0.7573], ["Si", 0.6162, 0.1456, 0.5229], ["O", 0.9634, 0.5461, 0.9433], ["O", 0.1778, 0.1606, 0.4729], ["Ga", 0.194, 0.7851, 0.5805], ["N", 0.1386, 0.5907, 0.7937], ["O", 0.4187, 0.0353, 0.7468], ["Si", 0.9182, 0.4767, 0.624], ["N", 0.2305, 0.9422, 0.9566], ["O", 0.8087, 0.6049, 0.6955], ["O", 0.6352, 0.1072, 0.5658], ["N", 0.5551, 0.1866, 0.861], ["N", 0.6977, 0.3452, 0.8051], ["Si", 0.1976, 0.1287, 0.747], ["O", 0.6597, 0.166, 0.989], ["Ga", 0.6336, 0.4374, 0.7721], ["O", 0.0747, 0.7879, 0.8472], ["Si", 0.741, 0.4269, 0.9242], ["Si", 0.8272, 0.2967, 0.805], ["N", 0.7502, 0.762, 0.5093], ["Si", 0.304, 0.8089, 0.692], ["Ga", 0.6396, 0.1874, 0.8181], ["O", 0.624, 0.5982, 0.6655], ["Ga", 0.0592, 0.9102, 0.5321], ["O", 0.3409, 0.4744, 0.8166], ["Si", 0.041, 0.0652, 0.8727], ["O", 0.6664, 0.9188, 0.5991], ["O", 0.6193, 0.3721, 0.5789], ["O", 0.3285, 0.0523, 0.5071], ["O", 0.4339, 0.2316, 0.71], ["N", 0.5926, 0.1516, 0.7661], ["O", 0.7141, 0.7491, 0.6356], ["O", 0.0797, 0.182, 0.8822], ["N", 0.0683, 0.7694, 0.6081], ["Ga", 0.1151, 0.8274, 0.8931], ["O", 0.6561, 0.2345, 0.6968], ["Ga", 0.5433, 0.8537, 0.9205], ["Ga", 0.6774, 0.9591, 0.6875], ["Si", 0.0764, 0.6426, 0.61], ["Ga", 0.9508, 0.6367, 0.9048], ["Si", 0.8053, 0.0506, 0.5058], ["O", 0.7089, 0.4275, 0.6859], ["O", 0.7698, 0.4558, 0.5263], ["Ga", 0.0213, 0.125, 0.6543], ["Ga", 0.8248, 0.0597, 0.8253], ["O", 0.5611, 0.9876, 0.8946], ["Ga", 0.5709, 0.6465, 0.7727], ["Si", 0.3343, 0.198, 0.6873], ["O", 0.2344, 0.2106, 0.7155], ["Si", 0.0902, 0.5286, 0.6804], ["O", 0.9517, 0.8313, 0.5071], ["Ga", 0.8682, 0.1297, 0.7335], ["Si", 0.6253, 0.6369, 0.9493], ["N", 0.3758, 0.6322, 0.4932], ["N", 0.8832, 0.1799, 0.9451], ["O", 0.1282, 0.6056, 0.6486], ["N", 0.7083, 0.5553, 0.9251], ["Ga", 0.7622, 0.8867, 0.6365], ["Si", 0.2291, 0.1277, 0.5116], ["O", 0.4116, 0.8215, 0.4695], ["O", 0.8425, 0.7626, 0.9706], ["Si", 0.0141, 0.2716, 0.7558], ["O", 0.5124, 0.6138, 0.9314], ["Ga", 0.4682, 0.292, 0.8793], ["O", 0.532, 0.3668, 0.6588], ["N", 0.0873, 0.9758, 0.9016], ["O", 0.8516, 0.4036, 0.9056], ["Ga", 0.4859, 0.4908, 0.9105], ["N", 0.5625, 0.0433, 0.6961], ["N", 0.4062, 0.3629, 0.58], ["N", 0.9066, 0.0919, 0.5314], ["N", 0.9899, 0.9433, 0.5764], ["O", 0.3345, 0.5134, 0.9178], ["Si", 0.7352, 0.54, 0.6676], ["Si", 0.9244, 0.0548, 0.5759], ["N", 0.9855, 0.4556, 0.6645], ["N", 0.8717, 0.7569, 0.5748], ["N", 0.4508, 0.3543, 0.9283], ["O", 0.1471, 0.3802, 0.8448], ["Si", 0.7607, 0.8292, 0.95], ["N", 0.2017, 0.0106, 0.725], ["Ga", 0.9312, 0.3028, 0.925], ["O", 0.5666, 0.3722, 0.734], ["O", 0.121, 0.1063, 0.97], ["O", 0.9968, 0.2625, 0.5021], ["N", 0.8033, 0.5364, 0.6276], ["O", 0.1403, 0.1151, 0.5418], ["Si", 0.327, 0.3962, 0.9401], ["O", 0.9057, 0.0403, 0.7823], ["O", 0.5846, 0.8919, 0.7525], ["N", 0.3463, 0.0695, 0.6764], ["O", 0.0464, 0.3817, 0.9072], ["O", 0.8283, 0.6939, 0.8904], ["O", 0.9028, 0.3733, 0.8293], ["O", 0.5322, 0.0617, 0.504], ["O", 0.9043, 0.0529, 0.8719], ["Ga", 0.03, 0.1261, 0.5076], ["Si", 0.8707, 0.7502, 0.5267], ["O", 0.2425, 0.8902, 0.6661], ["O", 0.898, 0.8663, 0.6376], ["N", 0.6471, 0.7732, 0.9423], ["N", 0.6644, 0.6259, 0.5735], ["Ga", 0.2126, 0.5005, 0.8272], ["O", 0.7056, 0.1347, 0.9112], ["Si", 0.7088, 0.0093, 0.5743], ["O", 0.9826, 0.1449, 0.6018], ["N", 0.5101, 0.4349, 0.8605], ["Ga", 0.8898, 0.512, 0.5264], ["N", 0.7722, 0.9552, 0.9471], ["O", 0.0298, 0.7427, 0.9239], ["Si", 0.0753, 0.3473, 0.5152], ["O", 0.3203, 0.7737, 0.599], ["Ga", 0.7427, 0.2248, 0.9551], ["O", 0.4886, 0.7061, 0.7398], ["O", 0.5804, 0.7389, 0.8092], ["O", 0.3225, 0.2526, 0.8621], ["Si", 0.5834, 0.1143, 0.9001], ["Si", 0.6335, 0.1308, 0.7206], ["Ga", 0.6606, 0.4939, 0.5558], ["O", 0.449, 0.6272, 0.8474], ["N", 0.2195, 0.7907, 0.7307], ["Si", 0.0433, 0.4545, 0.9483], ["Ga", 0.4451, 0.9554, 0.862], ["N", 0.2784, 0.487, 0.5366], ["O", 0.9318, 0.1008, 0.6907], ["O", 0.9911, 0.3553, 0.9704], ["O", 0.0646, 0.372, 0.7737], ["O", 0.1908, 0.5867, 0.4734], ["Si", 0.5212, 0.3535, 0.5528], ["Ga", 0.0842, 0.6567, 0.8372], ["N", 0.7219, 0.1517, 0.4964], ["N", 0.0794, 0.584, 0.7217], ["Si", 0.5199, 0.8174, 0.7247], ["Ga", 0.5725, 0.0013, 0.7851], ["Ga", 0.3345, 0.2235, 0.8138], ["Ga", 0.1357, 0.5081, 0.5494], ["O", 0.9191, 0.6406, 0.5135], ["Ga", 0.6425, 0.7259, 0.5393], ["O", 0.0693, 0.2642, 0.6443], ["O", 0.6638, 0.3608, 0.8984], ["O", 0.7404, 0.973, 0.5326], ["N", 0.4528, 0.0031, 0.815], ["N", 0.7391, 0.5352, 0.8476], ["Ga", 0.274, 0.3446, 0.5533], ["N", 0.2756, 0.1226, 0.7862], ["Si", 0.4658, 0.7254, 0.4926], ["O", 0.8123, 0.0464, 0.5964], ["Ga", 0.8316, 0.0596, 0.9189], ["O", 0.4921, 0.8164, 0.8716], ["Ga", 0.2677, 0.6373, 0.9055], ["O", 0.1774, 0.8421, 0.5363], ["O", 0.8307, 0.9915, 0.4674], ["Ga", 0.1676, 0.6666, 0.7475], ["Si", 0.3838, 0.6986, 0.6255], ["O", 0.1583, 0.6218, 0.5764], ["O", 0.5021, 0.7358, 0.6323], ["Si", 0.7327, 0.6189, 0.883], ["O", 0.5646, 0.6685, 0.4709], ["O", 0.1424, 0.0618, 0.6528], ["N", 0.9039, 0.5442, 0.7771], ["Ga", 0.8155, 0.5795, 0.7427], ["Si", 0.4372, 0.007, 0.7028], ["O", 0.3032, 0.2272, 0.5268], ["O", 0.5239, 0.5191, 0.7917], ["O", 0.5082, 0.1514, 0.9324], ["Si", 0.5376, 0.717, 0.8498], ["O", 0.3382, 0.4009, 0.9844], ["Si", 0.059, 0.3508, 0.6762], ["O", 0.9851, 0.5622, 0.5994], ["N", 0.2489, 0.7742, 0.9108], ["Si", 0.957, 0.8345, 0.5998], ["Si", 0.2275, 0.009, 0.6775], ["O", 0.1596, 0.4216, 0.6841], ["O", 0.513, 0.7686, 0.5308], ["Si", 0.1112, 0.9934, 0.9484], ["Ga", 0.187, 0.2798, 0.8818], ["O", 0.0194, 0.287, 0.7111], ["Ga", 0.4239, 0.1525, 0.5173], ["O", 0.2779, 0.9175, 0.7854], ["O", 0.0159, 0.9403, 0.9701], ["N", 0.8854, 0.2521, 0.7651], ["Si", 0.314, 0.8811, 0.9272], ["O", 0.7912, 0.1969, 0.8301], ["Si", 0.0321, 0.04, 0.786], ["Ga", 0.0164, 0.4247, 0.859], ["Ga", 0.4034, 0.522, 0.5632], ["O", 0.0655, 0.9957, 0.4905], ["O", 0.3239, 0.2683, 0.6508], ["N", 0.0234, 0.4696, 0.5152], ["O", 0.4368, 0.2985, 0.7963], ["N", 0.5289, 0.2448, 0.5263], ["O", 0.4249, 0.8543, 0.9472], ["O", 0.7429, 0.0685, 0.7233], ["O", 0.3901, 0.5843, 0.6079], ["Ga", 0.6584, 0.4168, 0.8515], ["Si", 0.2938, 0.5301, 0.4911], ["O", 0.0772, 0.9306, 0.771], ["Ga", 0.0387, 0.5098, 0.7642], ["N", 0.0744, 0.1512, 0.7632], ["O", 0.6049, 0.7955, 0.6912], ["Ga", 0.7826, 0.6616, 0.5993], ["Ga", 0.8648, 0.531, 0.8258], ["O", 0.3313, 0.7067, 0.6682], ["O", 0.3367, 0.9567, 0.8917], ["Si", 0.4505, 0.5111, 0.8288], ["N", 0.9802, 0.5652, 0.8572]]}, "structure_after_r2scan": {"lattice_angstrom": [[13.113, 0.0, 0.0], [0.0, 13.113, 0.0], [0.0, 0.0, 36.023]], "sites_fractional": [["In", 0.9711, 0.916, 0.4506], ["In", 0.2365, 0.261, 0.4394], ["In", 0.0436, 0.5448, 0.4634], ["In", 0.2566, 0.7573, 0.4754], ["In", 0.4803, 0.9702, 0.4622], ["In", 0.7613, 0.222, 0.4505], ["In", 0.5324, 0.4931, 0.4715], ["In", 0.7209, 0.743, 0.4525], ["Sb", 0.1091, 0.397, 0.4041], ["Sb", 0.3894, 0.126, 0.4124], ["Sb", 0.149, 0.8432, 0.4109], ["Sb", 0.3505, 0.6484, 0.4068], ["Sb", 0.6365, 0.3759, 0.4161], ["Sb", 0.9046, 0.1143, 0.4082], ["Sb", 0.622, 0.8863, 0.4087], ["Sb", 0.8814, 0.6287, 0.4149], ["In", 0.0007, 0.2534, 0.3615], ["In", 0.2546, 0.0027, 0.3666], ["In", 0.9983, 0.7444, 0.3637], ["In", 0.254, 0.5042, 0.3625], ["In", 0.5066, 0.254, 0.3655], ["In", 0.7581, 0.0085, 0.3646], ["In", 0.501, 0.7502, 0.3649], ["In", 0.7582, 0.503, 0.3663], ["Sb", 0.125, 0.125, 0.3185], ["Sb", 0.375, 0.375, 0.3185], ["Sb", 0.125, 0.625, 0.3185], ["Sb", 0.375, 0.875, 0.3185], ["Sb", 0.625, 0.125, 0.3185], ["Sb", 0.875, 0.375, 0.3185], ["Sb", 0.625, 0.625, 0.3185], ["Sb", 0.875, 0.875, 0.3185], ["In", 0.0, 0.0, 0.273], ["In", 0.25, 0.25, 0.273], ["In", 0.0, 0.5, 0.273], ["In", 0.25, 0.75, 0.273], ["In", 0.5, 0.0, 0.273], ["In", 0.75, 0.25, 0.273], ["In", 0.5, 0.5, 0.273], ["In", 0.75, 0.75, 0.273], ["Sb", 0.125, 0.375, 0.2275], ["Sb", 0.375, 0.125, 0.2275], ["Sb", 0.125, 0.875, 0.2275], ["Sb", 0.375, 0.625, 0.2275], ["Sb", 0.625, 0.375, 0.2275], ["Sb", 0.875, 0.125, 0.2275], ["Sb", 0.625, 0.875, 0.2275], ["Sb", 0.875, 0.625, 0.2275], ["In", 0.0, 0.25, 0.182], ["In", 0.25, 0.0, 0.182], ["In", 0.0, 0.75, 0.182], ["In", 0.25, 0.5, 0.182], ["In", 0.5, 0.25, 0.182], ["In", 0.75, 0.0, 0.182], ["In", 0.5, 0.75, 0.182], ["In", 0.75, 0.5, 0.182], ["Sb", 0.125, 0.125, 0.1365], ["Sb", 0.375, 0.375, 0.1365], ["Sb", 0.125, 0.625, 0.1365], ["Sb", 0.375, 0.875, 0.1365], ["Sb", 0.625, 0.125, 0.1365], ["Sb", 0.875, 0.375, 0.1365], ["Sb", 0.625, 0.625, 0.1365], ["Sb", 0.875, 0.875, 0.1365], ["In", 0.0075, 0.9891, 0.091], ["In", 0.2597, 0.2435, 0.0903], ["In", 0.0014, 0.4959, 0.0901], ["In", 0.2476, 0.7518, 0.0919], ["In", 0.4993, 0.0034, 0.0892], ["In", 0.7505, 0.2483, 0.0894], ["In", 0.5007, 0.4944, 0.0902], ["In", 0.7664, 0.7391, 0.0881], ["Sb", 0.1072, 0.3395, 0.0494], ["Sb", 0.3978, 0.1426, 0.0386], ["Sb", 0.1262, 0.8656, 0.043], ["Sb", 0.3615, 0.6163, 0.0474], ["Sb", 0.6063, 0.3532, 0.0438], ["Sb", 0.8791, 0.1137, 0.0469], ["Sb", 0.6303, 0.8753, 0.046], ["Sb", 0.9011, 0.6254, 0.0392], ["In", 0.0163, 0.1901, 0.9925], ["In", 0.2608, 0.0075, 0.0068], ["In", 0.0127, 0.7814, 0.9778], ["In", 0.2361, 0.4684, 0.0116], ["In", 0.5172, 0.2483, 0.9751], ["In", 0.7346, 0.0185, 0.9996], ["In", 0.5318, 0.7062, 0.0146], ["In", 0.7387, 0.4991, 0.0154], ["Ga", 0.5081, 0.2493, 0.7531], ["N", 0.4353, 0.8695, 0.7011], ["O", 0.7061, 0.0258, 0.8152], ["O", 0.7531, 0.369, 0.9636], ["O", 0.1642, 0.4955, 0.9603], ["N", 0.6413, 0.6095, 0.9928], ["O", 0.2062, 0.3421, 0.4886], ["O", 0.9437, 0.3663, 0.5949], ["Ga", 0.0515, 0.2753, 0.5923], ["O", 0.3747, 0.489, 0.4578], ["O", 0.0764, 0.04, 0.8281], ["Si", 0.6221, 0.7053, 0.6515], ["O", 0.2507, 0.3198, 0.9242], ["N", 0.5366, 0.4653, 0.5299], ["O", 0.6509, 0.6849, 0.874], ["Ga", 0.444, 0.3329, 0.6291], ["Si", 0.6311, 0.3446, 0.6898], ["O", 0.2086, 0.587, 0.8647], ["Si", 0.2087, 0.9001, 0.7505], ["Si", 0.3735, 0.008, 0.7827], ["N", 0.1503, 0.3344, 0.5595], ["O", 0.6977, 0.5622, 0.7549], ["Si", 0.6346, 0.1361, 0.5259], ["O", 0.978, 0.5423, 0.9404], ["O", 0.1935, 0.1343, 0.4708], ["Ga", 0.2142, 0.7618, 0.5736], ["N", 0.155, 0.5871, 0.7914], ["O", 0.4383, 0.0276, 0.7447], ["Si", 0.936, 0.4669, 0.6216], ["N", 0.2455, 0.9381, 0.9551], ["O", 0.8254, 0.598, 0.6926], ["O", 0.6577, 0.1029, 0.5689], ["N", 0.5704, 0.1824, 0.8595], ["N", 0.7142, 0.3405, 0.8039], ["Si", 0.2156, 0.1225, 0.7453], ["O", 0.6736, 0.1665, 0.9873], ["Ga", 0.6525, 0.4338, 0.7707], ["O", 0.0904, 0.7838, 0.8455], ["Si", 0.7589, 0.4261, 0.9228], ["Si", 0.8435, 0.2919, 0.8034], ["N", 0.7683, 0.7407, 0.5061], ["Si", 0.3218, 0.8049, 0.6893], ["Ga", 0.6558, 0.1837, 0.8167], ["O", 0.641, 0.586, 0.6614], ["Ga", 0.0674, 0.8908, 0.5275], ["O", 0.3577, 0.4752, 0.8134], ["Si", 0.0555, 0.0615, 0.8715], ["O", 0.6896, 0.9239, 0.6069], ["O", 0.6363, 0.3645, 0.5798], ["O", 0.3503, 0.0351, 0.5047], ["O", 0.4517, 0.2281, 0.7089], ["N", 0.6101, 0.1472, 0.7645], ["O", 0.7316, 0.7401, 0.6339], ["O", 0.0921, 0.1794, 0.8807], ["N", 0.0869, 0.7563, 0.6001], ["Ga", 0.1305, 0.8239, 0.8915], ["O", 0.6753, 0.2296, 0.6952], ["Ga", 0.5582, 0.8503, 0.9189], ["Ga", 0.6958, 0.9473, 0.6939], ["Si", 0.0943, 0.6305, 0.6062], ["Ga", 0.9673, 0.6334, 0.902], ["Si", 0.8188, 0.0358, 0.507], ["O", 0.7288, 0.4199, 0.6846], ["O", 0.7933, 0.4457, 0.5299], ["Ga", 0.0398, 0.1196, 0.6527], ["Ga", 0.8417, 0.0545, 0.8235], ["O", 0.577, 0.9844, 0.8931], ["Ga", 0.5886, 0.6423, 0.7716], ["Si", 0.3526, 0.1937, 0.6862], ["O", 0.2517, 0.2049, 0.7139], ["Si", 0.1058, 0.5229, 0.6785], ["O", 0.9693, 0.809, 0.502], ["Ga", 0.887, 0.125, 0.732], ["Si", 0.6433, 0.6324, 0.9472], ["N", 0.3702, 0.6569, 0.5043], ["N", 0.8973, 0.1771, 0.944], ["O", 0.1414, 0.599, 0.6459], ["N", 0.7303, 0.5548, 0.9233], ["Ga", 0.7831, 0.8745, 0.642], ["Si", 0.2496, 0.1078, 0.5097], ["O", 0.4178, 0.8247, 0.47], ["O", 0.8567, 0.7599, 0.9686], ["Si", 0.0317, 0.2668, 0.7545], ["O", 0.5316, 0.6065, 0.9286], ["Ga", 0.4817, 0.2867, 0.8778], ["O", 0.5504, 0.3624, 0.6575], ["N", 0.1029, 0.9721, 0.9], ["O", 0.8662, 0.395, 0.9034], ["Ga", 0.5007, 0.4841, 0.9088], ["N", 0.5818, 0.0393, 0.6941], ["N", 0.4237, 0.3545, 0.5786], ["N", 0.9251, 0.0797, 0.5292], ["N", 0.0082, 0.93, 0.5728], ["O", 0.3493, 0.5094, 0.9166], ["Si", 0.7532, 0.5305, 0.6651], ["Si", 0.9479, 0.0455, 0.5738], ["N", 0.0027, 0.4478, 0.662], ["N", 0.8885, 0.7432, 0.5711], ["N", 0.4633, 0.3491, 0.9268], ["O", 0.1644, 0.3765, 0.8431], ["Si", 0.7737, 0.8274, 0.9492], ["N", 0.2197, 0.0054, 0.7228], ["Ga", 0.9487, 0.2972, 0.923], ["O", 0.5855, 0.3672, 0.7327], ["O", 0.134, 0.101, 0.9692], ["O", 0.0241, 0.2468, 0.499], ["N", 0.8204, 0.5253, 0.6246], ["O", 0.1605, 0.0907, 0.5391], ["Si", 0.3406, 0.3918, 0.9388], ["O", 0.9238, 0.0349, 0.7807], ["O", 0.6106, 0.8896, 0.7461], ["N", 0.3651, 0.0659, 0.6746], ["O", 0.0621, 0.3787, 0.9052], ["O", 0.847, 0.6914, 0.8865], ["O", 0.9194, 0.3685, 0.8273], ["O", 0.551, 0.049, 0.5083], ["O", 0.9191, 0.0493, 0.8706], ["Ga", 0.0495, 0.109, 0.5056], ["Si", 0.8889, 0.7301, 0.5233], ["O", 0.2618, 0.8868, 0.6633], ["O", 0.9175, 0.8496, 0.635], ["N", 0.6613, 0.7696, 0.9412], ["N", 0.6764, 0.6189, 0.5729], ["Ga", 0.2292, 0.4964, 0.825], ["O", 0.7199, 0.1336, 0.9102], ["Si", 0.7322, 0.0064, 0.5788], ["O", 0.0104, 0.1352, 0.5986], ["N", 0.5241, 0.4295, 0.8587], ["Ga", 0.9182, 0.4907, 0.5326], ["N", 0.783, 0.9535, 0.9459], ["O", 0.0449, 0.7389, 0.922], ["Si", 0.1021, 0.332, 0.512], ["O", 0.3383, 0.7637, 0.5941], ["Ga", 0.7583, 0.2252, 0.9538], ["O", 0.5021, 0.7038, 0.7404], ["O", 0.6008, 0.7375, 0.8074], ["O", 0.3369, 0.2472, 0.8606], ["Si", 0.5981, 0.1108, 0.8989], ["Si", 0.6512, 0.1269, 0.719], ["Ga", 0.6819, 0.485, 0.5574], ["O", 0.4695, 0.6238, 0.8449], ["N", 0.2362, 0.7859, 0.7276], ["Si", 0.0578, 0.4509, 0.9461], ["Ga", 0.4624, 0.9499, 0.8602], ["N", 0.3021, 0.4743, 0.5318], ["O", 0.9479, 0.0954, 0.6883], ["O", 0.0055, 0.3528, 0.9683], ["O", 0.082, 0.3679, 0.7717], ["O", 0.1961, 0.5912, 0.4784], ["Si", 0.5398, 0.3455, 0.5531], ["Ga", 0.1006, 0.6526, 0.8353], ["N", 0.7372, 0.139, 0.498], ["N", 0.0957, 0.5792, 0.7195], ["Si", 0.5366, 0.8094, 0.7218], ["Ga", 0.5922, 0.9964, 0.783], ["Ga", 0.3515, 0.2151, 0.8125], ["Ga", 0.1614, 0.491, 0.5468], ["O", 0.9404, 0.6184, 0.512], ["Ga", 0.6604, 0.7152, 0.5372], ["O", 0.0875, 0.2583, 0.6426], ["O", 0.6764, 0.3621, 0.8985], ["O", 0.7581, 0.963, 0.5371], ["N", 0.4719, 0.9946, 0.8126], ["N", 0.755, 0.5305, 0.8456], ["Ga", 0.2973, 0.3317, 0.5492], ["N", 0.2942, 0.1148, 0.7842], ["Si", 0.4742, 0.7264, 0.4917], ["O", 0.8405, 0.0436, 0.597], ["Ga", 0.8451, 0.0574, 0.9177], ["O", 0.5098, 0.812, 0.8698], ["Ga", 0.2799, 0.6326, 0.9046], ["O", 0.19, 0.8128, 0.5264], ["O", 0.834, 0.9719, 0.469], ["Ga", 0.1838, 0.6622, 0.7453], ["Si", 0.4003, 0.6907, 0.6225], ["O", 0.1807, 0.6055, 0.5741], ["O", 0.5192, 0.7261, 0.6283], ["Si", 0.7513, 0.616, 0.8806], ["O", 0.5566, 0.6569, 0.4662], ["O", 0.1616, 0.0588, 0.6511], ["N", 0.9198, 0.5392, 0.7748], ["Ga", 0.8328, 0.5753, 0.7402], ["Si", 0.4568, 0.0022, 0.7004], ["O", 0.3219, 0.2067, 0.5265], ["O", 0.5427, 0.5144, 0.7902], ["O", 0.5219, 0.1462, 0.9311], ["Si", 0.5569, 0.7139, 0.8479], ["O", 0.3504, 0.3967, 0.9831], ["Si", 0.0771, 0.3445, 0.6747], ["O", 0.0016, 0.5518, 0.5956], ["N", 0.2635, 0.7698, 0.9096], ["Si", 0.9732, 0.8216, 0.5962], ["Si", 0.2469, 0.005, 0.6756], ["O", 0.1765, 0.417, 0.6823], ["O", 0.5422, 0.7756, 0.5244], ["Si", 0.1259, 0.9884, 0.9469], ["Ga", 0.2018, 0.2758, 0.8803], ["O", 0.0373, 0.281, 0.7095], ["Ga", 0.4437, 0.1388, 0.5198], ["O", 0.2973, 0.9099, 0.7825], ["O", 0.03, 0.9352, 0.9682], ["N", 0.9028, 0.247, 0.7634], ["Si", 0.329, 0.8767, 0.9258], ["O", 0.8082, 0.1913, 0.828], ["Si", 0.0501, 0.0351, 0.7847], ["Ga", 0.0335, 0.4208, 0.8569], ["Ga", 0.42, 0.5128, 0.5615], ["O", 0.0766, 0.9771, 0.487], ["O", 0.341, 0.2654, 0.6499], ["N", 0.0474, 0.4527, 0.5141], ["O", 0.4523, 0.2922, 0.7951], ["N", 0.547, 0.2352, 0.5274], ["O", 0.4401, 0.8497, 0.9456], ["O", 0.7606, 0.0635, 0.7233], ["O", 0.4033, 0.5745, 0.6063], ["Ga", 0.6733, 0.4127, 0.8505], ["Si", 0.3111, 0.5466, 0.4909], ["O", 0.0969, 0.9265, 0.7697], ["Ga", 0.0551, 0.5057, 0.7626], ["N", 0.0922, 0.1459, 0.7616], ["O", 0.6185, 0.7777, 0.6889], ["Ga", 0.7977, 0.6543, 0.5975], ["Ga", 0.8809, 0.5243, 0.8238], ["O", 0.3482, 0.7032, 0.6648], ["O", 0.3529, 0.9504, 0.8897], ["Si", 0.4677, 0.5073, 0.8269], ["N", 0.9969, 0.5603, 0.8547]]}, "definitions": "The barrier for holes is the channel's valence edge less the insulator's, and that for electrons is the insulator's conduction edge less the channel's. By our own rule, the glass's valence edge passes over one filled level for every 20 anions, which in oxides usually puts it 0.2 to 0.7 eV under the highest, and with nitrogen can put it further. Its conduction edge passes over up to as many empty levels that are spread over fewer than ten atoms.", "notes_on_the_results": {"caveats": ["The channel has next to no gap in this calculation, and any that the real one has would lower the barrier for electrons."]}, "run_times": ["r²SCAN and HSE06 on the channel's crystal in our DFT code (8 atoms): 59 s on 16 vCPUs (AMD EPYC).", "melt, quench and vibrations of the glass with PET-MAD, 6 runs (126 atoms): 2,041 to 3,072 s each on 4 vCPUs (AMD EPYC).", "r²SCAN relaxation of the glass in our DFT code, 6 runs (126 atoms): 145 to 223 s each on 16 vCPUs (AMD EPYC).", "levels of the glass in our DFT code, once with HSE06 and twice with dielectric-dependent PBE0, 6 runs (126 atoms): 369 to 1,123 s each on 16 vCPUs (AMD EPYC, Intel Xeon).", "melt and quench of the insulator on the channel with PET-MAD, 10 runs (315 atoms): 824 to 2,307 s each on 16 vCPUs (AMD EPYC, Intel Xeon).", "r²SCAN relaxation of the stack in our DFT code, 10 runs (315 atoms): 440 to 1,023 s each on 16 vCPUs (AMD EPYC, Intel Xeon)."]}